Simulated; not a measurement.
{"formula": "CsB3O5", "space_group": "P2_12_12_1", "property": "the band gap in the modified Becke–Johnson potential, a semilocal stand-in for a hybrid", "method": {"name": "the mBJ potential, starting from the crystal as relaxed in r²SCAN", "program": "VASP 6.6.1", "run_in": "mBJ", "in_general": "Tran and Blaha's potential (2009) is made for gaps. It is self-consistent on the ground state's structure and magnetic order, without spin–orbit coupling. In our tests against measured gaps, it erred by 0.2 eV without bias for 29 common s–p semiconductors, where r²SCAN was 0.55 too low. mBJ averaged 0.7 too low for wide-gap insulators, 0.4 for empty d shells and 1.3 for copper(I). Open d shells can be far off. VASP gives the potential and its levels, and our own scripts find the band edges.", "caveats": ["The authors of mBJ fitted its two parameters to the measured band gaps of 23 solids, and this crystal may have been among them."]}, "values": {"band_gap_in_mBJ_in_eV": 8.31, "excess_of_the_least_direct_gap_over_the_band_gap_in_mBJ_in_eV": 0.03}, "structure": {"cell": {"a": 6.047, "b": 8.48, "c": 9.599}, "sites": [["Cs", "4a", 0.0072, 0.2359, 0.1326], ["B", "4a", 0.0306, 0.9255, 0.8038], ["B", "4a", 0.071, 0.1472, 0.6445], ["B", "4a", 0.2364, 0.6275, 0.033], ["O", "4a", 0.0447, 0.7697, 0.7745], ["O", "4a", 0.0891, 0.5619, 0.944], ["O", "4a", 0.1277, 0.4804, 0.6026], ["O", "4a", 0.1682, 0.03, 0.7387], ["O", "4a", 0.2502, 0.2159, 0.5608]], "relaxed_in": "r²SCAN", "starting_structure": "a measured one from the Crystallography Open Database"}, "notes_on_the_results": {"notes": ["Band gap in mBJ, by VASP, on the structure that r²SCAN gave: 8.31 eV, indirect, from the zone-boundary point k = (0, 0.5, 0) to Γ. The least direct gap is 8.34 eV, at Γ. Here k is in the reciprocal axes of the conventional cell.", "The potential's strength c, which follows from the cell's mean of |∇ρ|/ρ, is 1.43. Becke and Johnson's own potential has c = 1.", "Band gap in r²SCAN itself, by our DFT code in the ground state: 6.13 eV, indirect, from a point near k = (0, 0.23, 0) to Γ."]}, "run_times": {"this_calculation": ["VASP, mBJ ground state and band-edge search (36 atoms, 24 k-points): 6.4 min on 16 vCPUs (AMD EPYC)."]}}